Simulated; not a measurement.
{"formula": "Sc12Co5Sn", "space_group": "Immm", "property": "Mössbauer parameters", "of": {"nucleus": "119Sn"}, "method": {"name": "r²SCAN", "program": "dft", "known_error": "In our tests its isomer shifts missed 27 measured ones by 0.12 mm/s on average, and its splittings were typically a quarter off, and too large for tin(II)."}, "notes": ["The parameters are for atoms at rest. Velocities are for the γ ray of 23.87 keV. The splitting has the sign of eQVzz, for the excited level's tabulated quadrupole moment Q of −132 mb (Stone, IAEA, INDC(NDS)-0833, 2021).", "The hyperfine field rests on the calculated magnetic order, leaves out its orbital and dipolar parts, and isn't given as a value. At Sb in Pd₂MnSb it was 15% too large (Phys. Rev. C 13, OSTI 7362589).", "The isomer shift is against CaSnO₃ or SnO₂, from the density at the nucleus by a straight line that is fitted to the measured shifts of 27 sites. How well it ranks similar crystals hasn't been tested.", "Spin–orbit coupling is left out, which can move the gradients at and beside Sn. In our tests it moved some heavy elements' by next to nothing, and Bi's in Bi₂Se₃ by over half.", "The gradients are those of the magnetic state, whose order, uneven filling of the orbitals or slight distortion can give a site a gradient or an asymmetry that the structure's symmetry forbids.", "Where the asymmetry is near 1, the signs and Vzz's axis say little.", "The remaining notes are on the crystal's structure and ground state.", "r²SCAN can give a metal moments that are too large, or that the real one lacks, and can choose the wrong order."], "caution": "The crystal's structure or ground state is in some doubt; see the notes after the results.", "values": {"sites": {"Sn": {"isomer_shift_mm_per_s": 1.64, "quadrupole_splitting_mm_per_s": -0.41, "Vzz_1e21_V_per_m2": 4.41, "asymmetry": 0.93, "Vzz_axis": "along a", "contact_hyperfine_field_T": null}}}, "structure": {"cell": {"a": 8.745, "b": 8.716, "c": 9.197}, "sites": [["Sc", "8l", 0, 0.3015, 0.3118], ["Sc", "8m", 0.1996, 0, 0.2194], ["Sc", "8n", 0.1849, 0.2804, 0], ["Co", "2a", 0, 0, 0], ["Co", "4e", 0.3712, 0, 0], ["Co", "4j", 0.5, 0, 0.3832], ["Sn", "2c", 0.5, 0.5, 0]], "relaxed_in": "r²SCAN", "starting_structure": "a calculated one from the Alexandria database"}, "ground_state": {"method": "r²SCAN", "program": "dft", "energy_above_hull_meV_per_atom": 0, "magnetic_order": "ferrimagnetic", "kind_of_order_is_decided_in_this_method": false}, "notes_on_the_results": {"notes": ["At Sn the calculation gives a contact hyperfine field of −0.9 T, counted as positive along the crystal's net spin moment.", "By Löwdin's projections, Sn's valence shell holds 1.45 s and 3.69 p electrons, of which the p orbital along the axis of Vzz holds 1.23 electrons, and the two across it 1.23 each on average. These counts move charge from anions to cations, so they compare only between sites with like neighbours, and to about 0.03 electron. In our tests an imbalance of under 0.2 electron followed the gradient poorly. In a few test crystals an s electron was worth about +3.6 mm/s of shift, and a p electron −0.4.", "The remaining notes are on the crystal's structure and ground state.", "The magnetic order is undecided, since the lowest states are too close to rank with confidence."]}, "run_times": {"this_property": ["r²SCAN single point with electric field gradients, 2 runs (18 atoms, spin-polarised): 2.4 min (256 k-points) and 4.0 min (576 k-points) on 16 vCPUs (AMD EPYC).", "r²SCAN single point (18 atoms, 256 k-points, spin-polarised): 2.0 min on 16 vCPUs (AMD EPYC).", "Together these used 2.2 vCPU-hours."]}}